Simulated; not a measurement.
{"formula": "KLiFe2Cl8", "space_group": "C2/m", "property": "band gap", "method": {"name": "HSE06, without phonons or spin–orbit coupling", "program": "dft", "known_error": "In our tests on 44 magnetic insulators of 3d metals, HSE06 missed the measured gap, mostly an edge of absorption, by 0.7 eV on average, and was usually too wide."}, "notes": ["Whether the gap is direct is judged in the zone of the magnetic cell, which is twice as large as the crystal's primitive cell and folds its bands.", "Excitations within a partly filled d shell can absorb light far below this gap.", "The remaining notes are on the crystal's structure and ground state.", "r²SCAN+U+rVV10 can choose the wrong magnetic order, or give one to a crystal that really has none."], "structure": {"cell": {"a": 10.094, "b": 7.165, "c": 8.879, "beta": 97.8}, "sites": [["K", "2a", 0, 0, 0], ["Li", "2c", 0, 0, 0.5], ["Fe", "4i", 0.3923, 0, 0.7158], ["Cl", "4i", 0.2476, 0, 0.508], ["Cl", "4i", 0.3094, 0, 0.9327], ["Cl", "8j", -0.0221, 0.2489, 0.2868]], "relaxed_in": "r²SCAN+U+rVV10 (U = 2.5 eV on Fe)", "starting_structure": "a calculated one from the Alexandria database"}, "values": {"band_gap_eV": 3.54, "gap_type": "indirect", "least_direct_gap_eV": 3.6, "sizes_of_the_largest_moments_within_atomic_spheres_μB": {"Fe": 3.94, "Cl": 0.15}}, "ground_state": {"method": "r²SCAN+U+rVV10", "program": "dft", "energy_above_hull_meV_per_atom": 29, "band_gap_eV": 2.65, "magnetic_order": "antiferromagnetic"}, "run_times": {"this_property": ["HSE06 single point with band energies (24 atoms, 12 k-points, bands at 4 k-points, spin-polarised): 48 s on 32 vCPUs (Intel Xeon)."]}}